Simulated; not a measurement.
{"material": "V on InGaP₂(110)", "family": "semiconductors under one contact", "design": {"semiconductor": "InGaP2", "face": "(110)", "contact": "V"}, "name": "V on InGaP₂(110)", "semiconductor": "InGaP2", "semiconductor_face": "(110)", "contact": "V", "contact_structure": "bcc", "contact_space_group": "Im-3m", "spin": "none, so any magnetic order is left out", "terminating_element": null, "segregated_element": null, "method": "Periodic cells of alternating semiconductor and contact, each with two interfaces and its own orientation of the contact, which takes the strain. The learned potential PET-MAD chose each cell's endings and arrangement. Our DFT code then relaxed all but the semiconductor's middle in r²SCAN (PAW, 480 eV). A barrier joins r²SCAN's Fermi level to the bulk's HSE06 band edges through the electrostatic potential in that middle, with spin–orbit coupling in the valence edge. It and the interface energy are means of the cell's two interfaces. The interface energy is against the bulk semiconductor and the strained contact, whose strain energy is the learned potential's, at the chemical potentials given, which are in the middle of any range that is left free, and against the pure element for any added atoms. That with no reservoir has each cell at the potentials that favour it least, of those that the two crystals allow with the difference between the two mixed elements held as given. A relaxation has settled once its forces are under 0.12 eV/Å and the next step promises under 0.03 eV, or once they are under 0.35 eV/Å and two steps have gained under 0.03 eV.", "check_against_measurements": {"summary": "The calculated electron barriers were compared with 84 published values, for cleanly laid metals and a few silicides on 16 semiconductors, and their difference between two semiconductors under one contact was 0.42 eV off (root mean square), or 0.38 eV without two partly finished cases. Diamond, SiC, GaN and ZnO were then set aside, as their barriers had been 0.6 to 1.2 eV off in separate checks of changing the contact, and on the other eleven it was 0.30 eV off, against 0.58 eV for predicting none, with barriers that were 0.16 eV too low on average, and nearly 0.4 eV on ZnS, ZnTe and CdTe. The difference between two contacts on one III–V crystal was worse than predicting none, and so was that between two nitrides or other such compounds on Si or Ge. On Ge, counting a later comparison, six of the seven contacts that were calculated under 0.35 eV measure 0.49 to 0.60. The ordered alloys, InAs, GaSb, AlSb, AlP, BP, BAs, BeTe, CdSe, the polar faces of CdS, compound contacts on any of these but Si and Ge, hole barriers, interface energies and the effect of changing the face are unchecked.", "properties": {"electron barrier": {"bar": "missed, with an error in a change of 0.42 eV, against a bar of 0.40 and 1.50 for predicting no change, once two partly finished cases are counted", "least_change_taken_as_resolved": "0.45 eV"}}, "failed": {"a barrier's change between two contacts on one III–V crystal": "an error in a change of 0.22 eV, against a bar of 0.40 and 0.17 for predicting no change", "a barrier's change between two nitrides or other such compounds on Si or Ge": "an error in a change of 0.36 eV, against a bar of 0.40 and 0.26 for predicting no change"}}, "notes": ["every interface is clean and at 0 K; the search lets the outer 3 to 4 Å of each crystal mix, which for a reactive metal can take up most or all of the contact, as that may be only 11 Å thick", "the search is short and can miss the lowest arrangement, and the barriers have no image lowering or band bending", "the k-mesh is shifted to leave out the zone's centre, so states at a band's very edge aren't sampled; a negative barrier means that the Fermi level lies in the band, and its size is rough", "VASP supplied the band edges' small steps from the k-mesh to the true extrema, and the spin–orbit shift", "the two mixed elements' chemical potentials differ as the energies of formation of InP and GaP do, or as nearly as the contact allows", "InGaP₂ is an ordered crystal, which stands for the alloy with equal parts"], "caution": "Some of these results are doubtful; see the notes after them.", "electron_barrier_eV": 0.89, "hole_barrier_eV": 0.84, "hse06_band_gap_eV": 1.73, "interface_energy_J_per_m2": -0.29, "interface_energy_with_no_reservoir_J_per_m2": -0.1, "values_are": "means over the cells", "cells_without_a_result": 0, "barrier_standard_error_eV": 0.14, "barrier_standard_error_is": "from the difference between a cell's two interfaces", "chemical_potentials_against_the_elements_eV": {"In": -0.35, "Ga": -0.64, "P": -0.35, "V": 0.0}, "cells": [{"contact_face": "(100)", "contact_strains_percent": [0.7, -4.2], "area_angstrom2": 68.6, "formula": "Ga18In17P40V70", "electron_barrier_eV": 0.91, "hole_barrier_eV": 0.82, "interface_energy_J_per_m2": -0.24, "rough_electron_barriers_at_the_semiconductors_upper_and_lower_faces_from_the_field_in_its_middle_eV": [1.19, 0.63], "depth_of_the_deepest_atom_whose_bonding_differs_from_the_bulks_angstrom": 3.7, "k_mesh": [6, 2, 1], "largest_force_eV_per_angstrom": 0.081, "relaxation_settled": true, "thickest_mixed_layer_angstrom": 0.9, "contact_atoms": 70, "contact_atoms_over_3.6_angstrom_from_the_semiconductors": 40, "structure_from_the_learned_potential": {"lattice_angstrom": [[0.0, 5.714, 0.0], [-12.006, 0.0, 0.0], [-1.326, -2.627, 37.22]], "species": ["V", "V", "V", "V", "V", "V", "V", "V", "V", "V", "V", "V", "V", "V", "V", "V", "P", "P", "V", "V", "V", "V", "V", "In", "P", "P", "P", "P", "P", "Ga", "Ga", "Ga", "In", "In", "In", "P", "P", "P", "Ga", "P", "Ga", "P", "Ga", "P", "P", "In", "P", "In", "P", "In", "Ga", "P", "Ga", "P", "Ga", "P", "P", "In", "P", "In", "P", "In", "Ga", "P", "Ga", "P", "Ga", "P", "P", "In", "P", "In", "P", "In", "Ga", "P", "Ga", "P", "Ga", "P", "P", "P", "P", "In", "In", "In", "Ga", "Ga", "Ga", "In", "V", "P", "P", "P", "P", "P", "P", "V", "V", "V", "V", "V", "V", "V", "V", "V", "V", "V", "V", "V", "V", "V", "V", "V", "V", "V", "V", "V", "V", "V", "V", "V", "V", "V", "V", "V", "V", "V", "V", "V", "V", "V", "V", "V", "V", "V", "V", "V", "V", "V", "V", "V", "V", "V", "V"], "cartesian_positions_angstrom": [[-7.93, 2.795, -15.499], [-7.923, 5.618, -15.467], [-4.901, 5.64, -15.438], [-10.957, 2.754, -15.402], [-10.926, 5.611, -15.38], [-4.901, 2.799, -15.377], [-1.873, 2.792, -15.323], [-1.892, 5.633, -15.313], [-9.439, 1.372, -13.99], [-6.545, 1.381, -13.989], [-9.439, 4.13, -13.967], [-3.335, 1.397, -13.894], [-0.375, 4.209, -13.818], [-3.426, 4.206, -13.81], [-6.411, 4.2, -13.854], [-0.36, 1.308, -13.774], [-4.937, 5.793, -12.962], [-8.05, 5.614, -12.78], [-10.762, 2.622, -12.314], [-10.641, 5.585, -12.307], [-5.07, 2.461, -12.273], [-1.868, 2.68, -12.184], [-1.95, 5.607, -12.162], [-7.936, 2.894, -11.913], [-0.229, 4.127, -11.395], [-3.59, 3.991, -11.36], [-10.053, 1.394, -10.288], [-5.9, 1.396, -10.167], [-1.998, 1.391, -10.116], [-7.96, 5.805, -10.118], [-3.967, 5.768, -9.774], [-0.03, 5.856, -9.724], [-9.974, 2.82, -8.075], [-6.019, 2.829, -8.06], [-2.003, 2.864, -7.998], [-8.003, 4.442, -8.1], [-11.98, 4.368, -7.918], [-4.009, 4.373, -7.899], [-8.004, 0.0, -6.003], [-10.005, 1.308, -6.003], [-4.002, 0.0, -6.003], [-6.003, 1.308, -6.003], [0.0, 0.0, -6.003], [-2.001, 1.308, -6.003], [-8.004, 4.406, -4.002], [-10.005, 2.857, -4.002], [-4.002, 4.406, -4.002], [-6.003, 2.857, -4.002], [0.0, 4.406, -4.002], [-2.001, 2.857, -4.002], [-8.004, 0.0, -2.001], [-10.005, 1.308, -2.001], [-4.002, 0.0, -2.001], [-6.003, 1.308, -2.001], [0.0, 0.0, -2.001], [-2.001, 1.308, -2.001], [-8.004, 4.406, 0.0], [-10.005, 2.857, 0.0], [-4.002, 4.406, 0.0], [-6.003, 2.857, 0.0], [0.0, 4.406, 0.0], [-2.001, 2.857, 0.0], [-8.004, 0.0, 2.001], [-10.005, 1.308, 2.001], [-4.002, 0.0, 2.001], [-6.003, 1.308, 2.001], [0.0, 0.0, 2.001], [-2.001, 1.308, 2.001], [-8.004, 4.406, 4.002], [-10.005, 2.857, 4.002], [-4.002, 4.406, 4.002], [-6.003, 2.857, 4.002], [0.0, 4.406, 4.002], [-2.001, 2.857, 4.002], [-8.004, 0.0, 6.003], [-10.005, 1.308, 6.003], [-4.002, 0.0, 6.003], [-6.003, 1.308, 6.003], [0.0, 0.0, 6.003], [-2.001, 1.308, 6.003], [-0.076, 4.264, 7.85], [-4.006, 4.274, 7.913], [-7.964, 4.517, 8.076], [-6.075, 2.756, 8.112], [-9.95, 2.818, 8.146], [-2.053, 2.584, 8.257], [-0.844, 5.708, 9.434], [-6.873, 0.511, 9.518], [-3.875, 5.834, 9.66], [-10.878, 1.681, 10.554], [-2.004, 1.488, 11.01], [-7.81, 1.585, 11.51], [-1.767, 4.366, 11.528], [-4.744, 4.43, 11.56], [-4.588, 1.608, 11.58], [-7.775, 4.444, 11.602], [-10.777, 4.42, 11.611], [-6.245, 2.999, 12.554], [-6.24, 5.891, 12.565], [-0.279, 5.912, 12.551], [-9.28, 5.879, 12.617], [-9.263, 3.001, 12.634], [-0.274, 2.972, 12.654], [-3.242, 3.022, 12.725], [-3.234, 5.827, 12.7], [-7.754, 4.437, 14.136], [-10.769, 4.443, 14.129], [-7.754, 1.575, 14.135], [-1.727, 4.431, 14.16], [-10.764, 1.576, 14.133], [-4.76, 4.439, 14.162], [-1.744, 1.563, 14.158], [-4.749, 1.579, 14.179], [-6.252, 3.006, 15.65], [-6.251, 5.862, 15.646], [-9.247, 3.001, 15.646], [-9.25, 5.863, 15.642], [-0.248, 3.001, 15.662], [-0.247, 5.861, 15.664], [-3.25, 3.002, 15.702], [-3.246, 5.854, 15.701], [-10.752, 1.572, 17.192], [-7.738, 1.575, 17.196], [-4.748, 1.575, 17.239], [-1.749, 1.571, 17.238], [-10.749, 4.43, 17.198], [-7.742, 4.433, 17.198], [-4.75, 4.434, 17.24], [-1.745, 4.428, 17.238], [-0.251, 5.855, 18.741], [-9.244, 5.862, 18.707], [-6.237, 5.866, 18.746], [-3.243, 5.86, 18.777], [-0.25, 2.997, 18.739], [-9.241, 3.0, 18.706], [-6.237, 3.007, 18.743], [-3.244, 3.005, 18.774], [-1.746, 4.42, 20.308], [-10.756, 4.419, 20.241], [-7.742, 4.44, 20.255], [-4.728, 4.446, 20.313], [-1.754, 1.575, 20.314], [-10.754, 1.573, 20.25], [-7.729, 1.579, 20.261], [-4.73, 1.583, 20.319]]}, "structure_relaxed_in_r2scan": {"lattice_angstrom": [[0.0, 5.714, 0.0], [-12.006, 0.0, 0.0], [-1.309, -2.72, 37.157]], "species": ["V", "V", "V", "V", "V", "V", "V", "V", "V", "V", "V", "V", "V", "V", "V", "V", "P", "P", "V", "V", "V", "V", "V", "In", "P", "P", "P", "P", "P", "Ga", "Ga", "Ga", "In", "In", "In", "P", "P", "P", "Ga", "P", "Ga", "P", "Ga", "P", "P", "In", "P", "In", "P", "In", "Ga", "P", "Ga", "P", "Ga", "P", "P", "In", "P", "In", "P", "In", "Ga", "P", "Ga", "P", "Ga", "P", "P", "In", "P", "In", "P", "In", "Ga", "P", "Ga", "P", "Ga", "P", "P", "P", "P", "In", "In", "In", "Ga", "Ga", "Ga", "In", "V", "P", "P", "P", "P", "P", "P", "V", "V", "V", "V", "V", "V", "V", "V", "V", "V", "V", "V", "V", "V", "V", "V", "V", "V", "V", "V", "V", "V", "V", "V", "V", "V", "V", "V", "V", "V", "V", "V", "V", "V", "V", "V", "V", "V", "V", "V", "V", "V", "V", "V", "V", "V", "V", "V"], "cartesian_positions_angstrom": [[-7.96, 2.866, -15.617], [-7.93, 5.683, -15.529], [-4.898, 5.749, -15.475], [-11.022, 2.776, -15.408], [-10.975, 5.625, -15.397], [-4.919, 2.918, -15.39], [-1.922, 2.858, -15.217], [-1.931, 5.695, -15.207], [-9.462, 1.385, -14.05], [-6.646, 1.488, -14.017], [-9.428, 4.085, -14.091], [-3.385, 1.459, -13.824], [-0.363, 4.224, -13.81], [-3.46, 4.286, -13.808], [-6.455, 4.251, -13.923], [-0.395, 1.294, -13.747], [-5.04, 5.859, -12.986], [-8.107, 5.619, -12.846], [-10.827, 2.477, -12.354], [-10.568, 5.516, -12.274], [-5.145, 2.63, -12.309], [-1.873, 2.651, -12.18], [-1.852, 5.612, -12.077], [-8.036, 3.0, -11.871], [-0.182, 4.049, -11.383], [-3.551, 4.022, -11.356], [-10.027, 1.36, -10.262], [-5.883, 1.397, -10.209], [-1.998, 1.366, -10.084], [-7.931, 5.724, -10.169], [-3.984, 5.754, -9.753], [-0.014, 5.818, -9.75], [-9.955, 2.812, -8.082], [-6.045, 2.807, -8.08], [-1.997, 2.862, -7.988], [-7.998, 4.446, -8.089], [-11.976, 4.355, -7.925], [-4.02, 4.348, -7.892], [-8.004, 0.0, -6.003], [-10.005, 1.308, -6.003], [-4.002, 0.0, -6.003], [-6.003, 1.308, -6.003], [0.0, 0.0, -6.003], [-2.001, 1.308, -6.003], [-8.004, 4.406, -4.002], [-10.005, 2.857, -4.002], [-4.002, 4.406, -4.002], [-6.003, 2.857, -4.002], [0.0, 4.406, -4.002], [-2.001, 2.857, -4.002], [-8.004, 0.0, -2.001], [-10.005, 1.308, -2.001], [-4.002, 0.0, -2.001], [-6.003, 1.308, -2.001], [0.0, 0.0, -2.001], [-2.001, 1.308, -2.001], [-8.004, 4.406, 0.0], [-10.005, 2.857, 0.0], [-4.002, 4.406, 0.0], [-6.003, 2.857, 0.0], [0.0, 4.406, 0.0], [-2.001, 2.857, 0.0], [-8.004, 0.0, 2.001], [-10.005, 1.308, 2.001], [-4.002, 0.0, 2.001], [-6.003, 1.308, 2.001], [0.0, 0.0, 2.001], [-2.001, 1.308, 2.001], [-8.004, 4.406, 4.002], [-10.005, 2.857, 4.002], [-4.002, 4.406, 4.002], [-6.003, 2.857, 4.002], [0.0, 4.406, 4.002], [-2.001, 2.857, 4.002], [-8.004, 0.0, 6.003], [-10.005, 1.308, 6.003], [-4.002, 0.0, 6.003], [-6.003, 1.308, 6.003], [0.0, 0.0, 6.003], [-2.001, 1.308, 6.003], [-0.093, 4.266, 7.862], [-4.0, 4.217, 7.866], [-7.99, 4.574, 8.113], [-6.133, 2.813, 8.067], [-9.947, 2.82, 8.174], [-2.048, 2.548, 8.268], [-0.884, 5.727, 9.421], [-6.742, 0.523, 9.552], [-3.96, 5.734, 9.66], [-10.962, 1.736, 10.563], [-2.03, 1.404, 11.057], [-7.785, 1.63, 11.488], [-1.787, 4.551, 11.657], [-4.636, 4.47, 11.63], [-4.468, 1.656, 11.634], [-7.711, 4.479, 11.603], [-10.813, 4.513, 11.612], [-6.179, 3.035, 12.573], [-6.162, 5.944, 12.561], [-0.264, 6.003, 12.675], [-9.252, 5.919, 12.628], [-9.263, 3.058, 12.609], [-0.284, 3.072, 12.704], [-3.182, 3.094, 12.876], [-3.234, 5.892, 12.923], [-7.739, 4.476, 14.127], [-10.757, 4.503, 14.143], [-7.734, 1.626, 14.081], [-1.708, 4.496, 14.319], [-10.752, 1.651, 14.118], [-4.758, 4.479, 14.273], [-1.709, 1.637, 14.264], [-4.744, 1.641, 14.25], [-6.262, 3.054, 15.65], [-6.253, 5.904, 15.642], [-9.246, 3.055, 15.576], [-9.247, 5.909, 15.577], [-0.207, 3.044, 15.694], [-0.207, 5.925, 15.713], [-3.227, 3.04, 15.802], [-3.248, 5.898, 15.821], [-10.72, 1.602, 17.156], [-7.75, 1.621, 17.101], [-4.759, 1.6, 17.262], [-1.724, 1.581, 17.32], [-10.73, 4.454, 17.164], [-7.757, 4.477, 17.11], [-4.751, 4.462, 17.288], [-1.711, 4.445, 17.331], [-0.248, 5.831, 18.737], [-9.212, 5.881, 18.574], [-6.238, 5.918, 18.72], [-3.268, 5.867, 18.868], [-0.233, 2.997, 18.745], [-9.226, 3.031, 18.587], [-6.239, 3.047, 18.698], [-3.23, 3.012, 18.85], [-1.749, 4.379, 20.353], [-10.779, 4.384, 20.138], [-7.726, 4.462, 20.153], [-4.729, 4.475, 20.357], [-1.768, 1.558, 20.362], [-10.762, 1.551, 20.143], [-7.703, 1.622, 20.126], [-4.719, 1.605, 20.32]]}}, {"contact_face": "(110)", "contact_strains_percent": [-4.2, -5.1], "area_angstrom2": 68.6, "formula": "Ga18In18P40V64", "electron_barrier_eV": 0.87, "hole_barrier_eV": 0.86, "interface_energy_J_per_m2": -0.33, "depth_of_the_deepest_atom_whose_bonding_differs_from_the_bulks_angstrom": 3.7, "k_mesh": [4, 4, 1], "largest_force_eV_per_angstrom": 0.166, "relaxation_settled": true, "thickest_mixed_layer_angstrom": 2.2, "contact_atoms": 64, "contact_atoms_over_3.6_angstrom_from_the_semiconductors": 25, "structure_from_the_learned_potential": {"lattice_angstrom": [[4.002, 5.714, 0.0], [-8.004, 5.714, 0.0], [-1.988, 0.254, 36.22]], "species": ["V", "V", "V", "V", "V", "V", "V", "V", "V", "V", "V", "V", "P", "P", "P", "P", "V", "V", "V", "V", "V", "V", "In", "P", "P", "Ga", "Ga", "Ga", "In", "In", "In", "P", "P", "P", "Ga", "P", "Ga", "P", "Ga", "P", "P", "In", "P", "In", "P", "In", "Ga", "P", "Ga", "P", "Ga", "P", "P", "In", "P", "In", "P", "In", "Ga", "P", "Ga", "P", "Ga", "P", "P", "In", "P", "In", "P", "In", "Ga", "P", "Ga", "P", "Ga", "P", "P", "P", "P", "In", "In", "In", "Ga", "Ga", "Ga", "In", "P", "In", "P", "V", "P", "P", "V", "V", "V", "V", "V", "V", "V", "V", "V", "P", "P", "P", "V", "V", "V", "V", "V", "V", "V", "V", "V", "V", "V", "V", "V", "V", "V", "V", "V", "V", "V", "V", "V", "V", "V", "V", "V", "V", "V", "V", "V", "V", "V", "V", "V", "V", "V", "V"], "cartesian_positions_angstrom": [[-4.348, 5.856, -14.347], [-1.652, 6.688, -14.278], [-2.827, 10.592, -14.22], [2.482, 3.896, -14.175], [-0.93, 9.054, -14.182], [-3.59, 8.224, -14.207], [-6.302, 7.255, -14.153], [-0.43, 2.833, -14.055], [3.046, 6.216, -13.979], [0.375, 5.203, -13.916], [0.994, 7.569, -13.963], [-2.421, 4.363, -13.827], [1.173, 3.284, -12.412], [-3.144, 6.404, -12.444], [-3.93, 10.157, -12.2], [-3.895, 3.137, -11.976], [-5.296, 5.233, -11.976], [-2.258, 8.512, -11.935], [-0.734, 6.579, -11.93], [0.405, 1.103, -11.893], [-4.88, 7.92, -11.916], [1.826, 7.181, -11.455], [-1.086, 3.914, -11.259], [-6.048, 6.834, -10.102], [-2.125, 7.143, -9.921], [3.366, 5.897, -9.768], [-3.933, 5.601, -9.786], [0.251, 5.904, -9.706], [-2.004, 2.59, -8.339], [-6.021, 8.52, -8.047], [-1.982, 8.667, -7.953], [-4.066, 10.154, -8.008], [-0.04, 4.356, -7.955], [-3.891, 4.297, -7.871], [-4.002, 5.714, -6.003], [-2.001, 7.021, -6.003], [4.002, 5.714, -6.003], [-6.003, 7.021, -6.003], [0.0, 5.714, -6.003], [2.001, 7.021, -6.003], [-4.002, 4.406, -4.002], [-2.001, 8.57, -4.002], [-4.002, 10.119, -4.002], [2.001, 2.857, -4.002], [0.0, 4.406, -4.002], [-2.001, 2.857, -4.002], [-4.002, 5.714, -2.001], [-2.001, 7.021, -2.001], [4.002, 5.714, -2.001], [-6.003, 7.021, -2.001], [0.0, 5.714, -2.001], [2.001, 7.021, -2.001], [-4.002, 4.406, 0.0], [-2.001, 8.57, 0.0], [-4.002, 10.119, 0.0], [2.001, 2.857, 0.0], [0.0, 4.406, 0.0], [-2.001, 2.857, 0.0], [-4.002, 5.714, 2.001], [-2.001, 7.021, 2.001], [4.002, 5.714, 2.001], [-6.003, 7.021, 2.001], [0.0, 5.714, 2.001], [2.001, 7.021, 2.001], [-4.002, 4.406, 4.002], [-2.001, 8.57, 4.002], [-4.002, 10.119, 4.002], [2.001, 2.857, 4.002], [0.0, 4.406, 4.002], [-2.001, 2.857, 4.002], [-4.002, 5.714, 6.003], [-2.001, 7.021, 6.003], [4.002, 5.714, 6.003], [-6.003, 7.021, 6.003], [0.0, 5.714, 6.003], [2.001, 7.021, 6.003], [0.021, 4.31, 7.814], [-3.999, 4.346, 7.907], [-3.946, 10.03, 8.016], [-5.952, 8.491, 8.07], [-2.004, 2.754, 8.101], [-1.946, 8.38, 8.251], [-0.141, 6.04, 9.285], [-4.092, 5.699, 9.78], [-4.162, 10.442, 10.396], [1.261, 2.076, 10.637], [-3.284, 7.832, 10.672], [-1.75, 1.649, 10.733], [-5.9, 5.185, 11.165], [-1.118, 7.043, 11.314], [-2.589, 5.011, 11.459], [0.557, 5.203, 11.495], [-2.987, 9.327, 12.703], [2.889, 5.063, 12.852], [-3.375, 6.934, 13.01], [-4.352, 4.671, 13.026], [0.595, 3.56, 13.051], [-6.396, 6.376, 13.091], [-2.269, 3.217, 13.121], [-1.248, 5.403, 13.271], [1.082, 6.655, 13.252], [-5.243, 8.417, 13.428], [-0.958, 7.998, 13.469], [-0.533, 1.581, 13.568], [-1.627, 9.894, 15.198], [-3.639, 11.281, 15.24], [-4.9, 6.525, 15.26], [1.722, 4.555, 15.281], [-2.943, 5.067, 15.352], [1.099, 2.197, 15.342], [-2.282, 7.418, 15.379], [-0.938, 3.604, 15.398], [0.382, 8.477, 15.414], [-0.281, 6.033, 15.452], [-4.163, 8.934, 15.403], [2.293, 6.949, 15.524], [-3.609, 6.969, 17.595], [-4.29, 4.605, 17.588], [-0.952, 7.936, 17.637], [-5.585, 8.424, 17.561], [-6.275, 6.061, 17.508], [-2.902, 9.377, 17.559], [0.392, 4.106, 17.588], [-0.297, 1.751, 17.607], [3.067, 5.077, 17.563], [-1.622, 5.542, 17.65], [-2.294, 3.187, 17.683], [1.015, 6.504, 17.667], [-4.941, 6.499, 19.791], [-1.603, 9.832, 19.876], [-2.25, 7.423, 19.868], [1.05, 2.275, 19.799], [-3.612, 11.276, 19.753], [-4.264, 8.882, 19.778], [-0.971, 3.673, 19.907], [2.364, 7.023, 19.884], [1.738, 4.638, 19.831], [-2.961, 5.035, 19.95], [0.351, 8.402, 19.96], [-0.277, 6.015, 19.957]]}, "structure_relaxed_in_r2scan": {"lattice_angstrom": [[4.002, 5.714, 0.0], [-8.004, 5.714, 0.0], [-1.948, 0.225, 36.173]], "species": ["V", "V", "V", "V", "V", "V", "V", "V", "V", "V", "V", "V", "P", "P", "P", "P", "V", "V", "V", "V", "V", "V", "In", "P", "P", "Ga", "Ga", "Ga", "In", "In", "In", "P", "P", "P", "Ga", "P", "Ga", "P", "Ga", "P", "P", "In", "P", "In", "P", "In", "Ga", "P", "Ga", "P", "Ga", "P", "P", "In", "P", "In", "P", "In", "Ga", "P", "Ga", "P", "Ga", "P", "P", "In", "P", "In", "P", "In", "Ga", "P", "Ga", "P", "Ga", "P", "P", "P", "P", "In", "In", "In", "Ga", "Ga", "Ga", "In", "P", "In", "P", "V", "P", "P", "V", "V", "V", "V", "V", "V", "V", "V", "V", "P", "P", "P", "V", "V", "V", "V", "V", "V", "V", "V", "V", "V", "V", "V", "V", "V", "V", "V", "V", "V", "V", "V", "V", "V", "V", "V", "V", "V", "V", "V", "V", "V", "V", "V", "V", "V", "V", "V"], "cartesian_positions_angstrom": [[-4.367, 5.887, -14.36], [-1.668, 6.76, -14.296], [-2.792, 10.63, -14.202], [2.494, 3.94, -14.199], [-0.916, 9.088, -14.142], [-3.612, 8.27, -14.162], [-6.314, 7.312, -14.164], [-0.447, 2.857, -14.033], [3.033, 6.246, -13.935], [0.381, 5.273, -13.919], [0.976, 7.66, -13.972], [-2.388, 4.441, -13.828], [1.176, 3.383, -12.406], [-3.155, 6.423, -12.463], [-3.916, 10.184, -12.186], [-3.889, 3.162, -11.92], [-5.309, 5.255, -11.974], [-2.247, 8.528, -11.909], [-0.709, 6.617, -11.91], [0.382, 1.174, -11.947], [-4.885, 7.96, -11.915], [1.775, 7.117, -11.465], [-1.127, 3.898, -11.251], [-6.061, 6.81, -10.12], [-2.165, 7.146, -9.932], [3.41, 5.86, -9.821], [-3.954, 5.585, -9.775], [0.282, 5.859, -9.706], [-2.017, 2.568, -8.359], [-6.011, 8.507, -8.056], [-1.991, 8.664, -7.957], [-4.067, 10.152, -8.01], [-0.041, 4.335, -7.956], [-3.894, 4.287, -7.861], [-4.002, 5.714, -6.003], [-2.001, 7.021, -6.003], [4.002, 5.714, -6.003], [-6.003, 7.021, -6.003], [0.0, 5.714, -6.003], [2.001, 7.021, -6.003], [-4.002, 4.406, -4.002], [-2.001, 8.57, -4.002], [-4.002, 10.119, -4.002], [2.001, 2.857, -4.002], [0.0, 4.406, -4.002], [-2.001, 2.857, -4.002], [-4.002, 5.714, -2.001], [-2.001, 7.021, -2.001], [4.002, 5.714, -2.001], [-6.003, 7.021, -2.001], [0.0, 5.714, -2.001], [2.001, 7.021, -2.001], [-4.002, 4.406, 0.0], [-2.001, 8.57, 0.0], [-4.002, 10.119, 0.0], [2.001, 2.857, 0.0], [0.0, 4.406, 0.0], [-2.001, 2.857, 0.0], [-4.002, 5.714, 2.001], [-2.001, 7.021, 2.001], [4.002, 5.714, 2.001], [-6.003, 7.021, 2.001], [0.0, 5.714, 2.001], [2.001, 7.021, 2.001], [-4.002, 4.406, 4.002], [-2.001, 8.57, 4.002], [-4.002, 10.119, 4.002], [2.001, 2.857, 4.002], [0.0, 4.406, 4.002], [-2.001, 2.857, 4.002], [-4.002, 5.714, 6.003], [-2.001, 7.021, 6.003], [4.002, 5.714, 6.003], [-6.003, 7.021, 6.003], [0.0, 5.714, 6.003], [2.001, 7.021, 6.003], [0.032, 4.297, 7.798], [-3.985, 4.346, 7.901], [-3.936, 10.02, 8.042], [-5.949, 8.461, 8.1], [-1.983, 2.748, 8.116], [-1.921, 8.373, 8.259], [-0.333, 5.956, 9.301], [-4.134, 5.699, 9.797], [-4.169, 10.375, 10.42], [1.244, 2.104, 10.698], [-3.336, 7.855, 10.707], [-1.868, 1.682, 10.744], [-5.912, 5.193, 11.226], [-1.11, 7.108, 11.295], [-2.61, 4.988, 11.435], [0.54, 5.215, 11.501], [-2.978, 9.35, 12.748], [2.889, 5.075, 12.881], [-3.403, 6.948, 13.017], [-4.352, 4.687, 13.067], [0.575, 3.599, 13.098], [-6.419, 6.409, 13.145], [-2.285, 3.236, 13.127], [-1.313, 5.483, 13.223], [1.084, 6.654, 13.266], [-5.248, 8.441, 13.427], [-0.936, 8.009, 13.493], [-0.559, 1.596, 13.53], [-1.625, 9.902, 15.183], [-3.614, 11.305, 15.284], [-4.886, 6.558, 15.282], [1.754, 4.583, 15.285], [-2.93, 5.076, 15.328], [1.082, 2.214, 15.321], [-2.289, 7.425, 15.396], [-0.918, 3.637, 15.367], [0.382, 8.499, 15.455], [-0.248, 6.056, 15.428], [-4.138, 8.957, 15.397], [2.306, 6.984, 15.543], [-3.604, 6.982, 17.581], [-4.263, 4.601, 17.557], [-0.95, 7.95, 17.686], [-5.564, 8.448, 17.561], [-6.229, 6.105, 17.487], [-2.868, 9.394, 17.535], [0.427, 4.117, 17.518], [-0.319, 1.8, 17.615], [3.128, 5.087, 17.56], [-1.571, 5.569, 17.597], [-2.283, 3.244, 17.668], [1.051, 6.522, 17.672], [-4.895, 6.513, 19.72], [-1.564, 9.84, 19.838], [-2.239, 7.445, 19.842], [1.056, 2.301, 19.77], [-3.55, 11.28, 19.726], [-4.252, 8.915, 19.77], [-0.948, 3.719, 19.817], [2.406, 7.051, 19.881], [1.775, 4.662, 19.792], [-2.916, 5.044, 19.919], [0.37, 8.43, 19.967], [-0.237, 6.07, 19.956]]}}], "notes_on_the_results": {"notes": ["in cells 1 and 2 the two interfaces together are rich in the semiconductor's anions, as the search could choose among a face's endings and add atoms; a real contact with fewer to draw on could have another barrier", "in 1 of its 2 cells the two crystals have mixed, so the interface isn't abrupt: the barrier there is that of the mixed layer found, and not of the contact's own crystal and face, and the interface energy includes the heat of that reaction, as far as this thin cell and short search let it go", "the search could add or remove atoms at the chemical potentials given, as if from a reservoir, and the interface energy includes what that gained; had the two crystals been their only source, with pure elements left over or the alloy's proportions shifted, the same cells would give −0.10 J/m², or less if those elements reacted in turn"]}, "run_times": ["structure search with the learned potential PET-MAD, 4 runs (104 to 214 atoms): 462 to 957 s each on 16 vCPUs (AMD EPYC, Intel Xeon).", "r²SCAN relaxation in our DFT code, 2 runs (140 to 145 atoms): 297 to 464 s each on 16 vCPUs (AMD EPYC, Intel Xeon).", "r²SCAN single point in our DFT code (145 atoms): 1,121 s on 16 vCPUs (Intel Xeon).", "r²SCAN single point in our DFT code (140 atoms): 171 s on 16 vCPUs (AMD EPYC)."]}